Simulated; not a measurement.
{"formula": "PdGe14Si17", "space_group": "Pm", "property": "relaxed structure and formation energy", "method": {"name": "r²SCAN", "program": "dft", "known_error": "On alloys and other crystals with few anions or none in our tests, it missed measured formation enthalpies by 0.05 eV per atom and volumes by 1.5% on average. Its competing phases and elements may have used any of our builds. Put on one zero, their energies agreed within 0.13 meV per atom in nine of ten, but about one magnetic run in fifty ended in another state."}, "notes": ["A learned potential took the relaxation's first steps, and DFT finished it. No distortion of lower symmetry was looked for, except any that an order of spins or orbitals brings, so the crystal may be unstable against one.", "The hull is built from a list of measured and predicted phases of these elements, in the same method. Most of those were relaxed by a learned potential and then loosely by DFT, which in a few left the potential's cell as it was.", "In our tests the cohesive energies of 22 transition metals missed by 0.4 eV per atom on average, and a compound carries its elements' errors in proportion.", "The states at the Fermi level are averaged over about 0.1 eV.", "A label such as Ge1 counts that element's sites, in the structure's order.", "The formation energy is relative to fcc Pd (ferromagnetic in r²SCAN, unlike the real metal; the moments lower that metal by about 10 meV per Pd atom), diamond Ge and diamond Si.", "Our list of phases has no other structure of this formula, so none was compared."], "structure": {"cell": {"a": 5.557, "b": 3.911, "c": 31.128, "beta": 90.86}, "sites": [["Pd", "1a", 0.0149, 0, 0.0057], ["Ge", "1a", -0.0265, 0, 0.1229], ["Ge", "1a", -0.0029, 0, 0.3761], ["Ge", "1a", 0.7415, 0, 0.311], ["Ge", "1a", 0.7634, 0, 0.5639], ["Ge", "1a", 1.029, 0, 0.8782], ["Ge", "1b", 0.2258, 0.5, 0.2472], ["Ge", "1b", 0.247, 0.5, 0.4989], ["Ge", "1b", 0.2683, 0.5, 0.7491], ["Ge", "1b", 0.2555, 0.5, 0.9935], ["Ge", "1b", 0.2905, 0.5, 0.8767], ["Ge", "1b", 0.4814, 0.5, 0.312], ["Ge", "1b", 0.5015, 0.5, 0.5639], ["Ge", "1b", 0.4746, 0.5, 0.0629], ["Ge", "1b", 0.5345, 0.5, 0.8123], ["Si", "1a", 0.0164, 0, 0.6276], ["Si", "1a", 0.7878, 0, 0.9431], ["Si", "1a", 0.7202, 0, 0.1857], ["Si", "1a", 0.7427, 0, 0.4382], ["Si", "1a", 0.7646, 0, 0.6884], ["Si", "1a", 0.7179, 0, 0.0594], ["Si", "1a", 0.7839, 0, 0.8133], ["Si", "1a", 1.0174, 0, 0.7505], ["Si", "1a", 0.9758, 0, 0.2469], ["Si", "1a", 0.9966, 0, 0.4995], ["Si", "1b", 0.259, 0.5, 0.627], ["Si", "1b", 0.2224, 0.5, 0.1246], ["Si", "1b", 0.247, 0.5, 0.376], ["Si", "1b", 0.4792, 0.5, 0.1851], ["Si", "1b", 0.5212, 0.5, 0.6872], ["Si", "1b", 0.5013, 0.5, 0.4371], ["Si", "1b", 0.55, 0.5, 0.9385]], "relaxed_in": "r²SCAN", "before_relaxation": {"source": "a calculated one from the Open Quantum Materials Database", "space_group": "Pm", "cell": {"a": 5.593, "b": 3.945, "c": 31.427, "beta": 90.08}, "sites": [["Pd", "1a", 0, 0, 0], ["Ge", "1a", 0.0031, 0, 0.1251], ["Ge", "1a", 0.0071, 0, 0.3771], ["Ge", "1a", 0.7568, 0, 0.312], ["Ge", "1a", 0.76, 0, 0.5635], ["Ge", "1a", 0.9941, 0, 0.8764], ["Ge", "1b", 0.246, 0.5, 0.2484], ["Ge", "1b", 0.247, 0.5, 0.4986], ["Ge", "1b", 0.2467, 0.5, 0.7485], ["Ge", "1b", 0.2476, 0.5, 0.9994], ["Ge", "1b", 0.2559, 0.5, 0.8766], ["Ge", "1b", 0.4959, 0.5, 0.3134], ["Ge", "1b", 0.496, 0.5, 0.5639], ["Ge", "1b", 0.5062, 0.5, 0.0639], ["Ge", "1b", 0.5076, 0.5, 0.8121], ["Si", "1a", 0.0067, 0, 0.6272], ["Si", "1a", 0.7443, 0, 0.9401], ["Si", "1a", 0.7447, 0, 0.1878], ["Si", "1a", 0.7458, 0, 0.4385], ["Si", "1a", 0.7486, 0, 0.6875], ["Si", "1a", 0.7539, 0, 0.0609], ["Si", "1a", 0.7562, 0, 0.8115], ["Si", "1a", 0.9951, 0, 0.7493], ["Si", "1a", 0.9968, 0, 0.2483], ["Si", "1a", 0.9966, 0, 0.499], ["Si", "1b", 0.248, 0.5, 0.627], ["Si", "1b", 0.2544, 0.5, 0.1264], ["Si", "1b", 0.2563, 0.5, 0.377], ["Si", "1b", 0.5057, 0.5, 0.1869], ["Si", "1b", 0.5064, 0.5, 0.6867], ["Si", "1b", 0.5074, 0.5, 0.4373], ["Si", "1b", 0.5108, 0.5, 0.9384]]}}, "values": {"formation_energy_eV_per_atom": 0.03, "energy_above_hull_meV_per_atom": 62, "cohesive_energy_eV_per_atom": 4.27, "band_gap_eV": 0.0, "states_at_fermi_level_per_eV_per_atom": 0.09, "unenhanced_sommerfeld_coefficient_mJ_per_K2_per_mol_of_atoms": 0.22, "density_g_per_cm3": 3.93, "volume_Å3_per_atom": 21.14, "magnetic_order": "none", "dimensions_of_bonding": 3, "is_polar": true, "nearest_neighbours_Å": {"Pd–Si": 2.31, "Si–Si": 2.35, "Ge–Si": 2.38}, "neighbours": {"Pd": "2 Si at 2.31 and 2.37 Å and 2 Ge at 2.40 Å", "Ge1": "4 Si (2 at 2.40, 1 at 2.42 and 1 at 2.43 Å) [tetrahedron]", "Ge2, Ge6, Ge7, Ge8 and Ge13": "3 Si at 2.38 to 2.41 Å and 1 Ge at 2.44 to 2.47 Å", "Ge3, Ge10, Ge11 and Ge12": "1 Si at 2.39 to 2.40 Å and 3 Ge at 2.43 to 2.46 Å", "Ge4, Ge5 and Ge14": "2 Si at 2.40 to 2.44 Å and 2 Ge at 2.44 Å", "Ge9": "1 Si at 2.38 Å, 2 Pd at 2.40 Å and 1 Ge at 2.47 Å", "Si1, Si3, Si4, Si11, Si14, Si15 and Si16": "3 Si at 2.35 to 2.38 Å and 1 Ge at 2.40 to 2.43 Å", "Si2": "1 Pd at 2.31 Å, 2 Si at 2.36 Å and 1 Ge at 2.44 Å", "Si5": "4 Si (2 at 2.37 and 2 at 2.38 Å) [tetrahedron]", "Si6": "1 Pd at 2.37 Å and 3 Ge (2 at 2.38 and 1 at 2.42 Å)", "Si7, Si9, Si10, Si12 and Si13": "1 Si at 2.35 to 2.36 Å and 3 Ge at 2.39 to 2.42 Å", "Si8 and Si17": "2 Si at 2.36 to 2.37 Å and 2 Ge at 2.38 to 2.40 Å"}, "shortest_distances_of_other_pairs_Å": {"Pd–Pd": 3.91}, "lowest_mixture_of_other_formulas": [{"formula": "Si", "share_of_atoms": 0.516}, {"formula": "Ge", "share_of_atoms": 0.438}, {"formula": "Pd2Si", "space_group": "P-62m", "share_of_atoms": 0.047, "formation_energy_eV_per_atom": -0.683, "structure_is_from": "the Materials Project"}], "energy_above_that_mixture_meV_per_atom": 62}, "notes_on_the_results": {"notes": ["No moments survive from a start with parallel spins."]}, "run_times": {"relaxation_and_ground_state": ["The learned potential PET-MAD, first guess at the structure, which DFT may not use (32 atoms): 13 s on 4 vCPUs (Intel Xeon).", "r²SCAN single point, 4 runs (32 atoms): from 21 s (20 k-points, spin-polarised) to 60 s (56 k-points, spin-polarised, light settings) on 16 vCPUs, summing to 2.5 min.", "r²SCAN relaxation (32 atoms, 60 k-points, 9 steps): 65 s on 16 vCPUs (AMD EPYC).", "r²SCAN single point with band energies (32 atoms, 60 k-points, bands at 123 k-points): 2.7 min on 16 vCPUs (Intel Xeon).", "Together these used 1.7 vCPU-hours."]}}